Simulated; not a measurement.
{"formula": "Ti4AlC2Sb", "space_group": "P-6m2", "property": "plasma frequency and Fermi velocity", "method": {"name": "r²SCAN", "program": "The DFT code and BoltzTraP2 26.3.1", "known_error": "In our tests on 28 metals, its plasma frequencies missed the measured ones by 13% in the median and were mostly too high, most of all in the magnets Fe and FeSn, at 1.7 and 2.6 times the measured."}, "notes": ["BoltzTraP2 interpolated the bands from 2480 irreducible k-points. The sums over the Fermi surface are at 300 K, without spin–orbit coupling. The plasma frequency is Drude's, unscreened. All electrons are taken to have one mean free path λ, which isn't calculated. Correlations that make electrons heavier are left out."], "structure": {"cell": {"a": 3.14, "c": 13.493}, "sites": [["Ti", "2g", 0, 0, 0.3327], ["Ti", "2h", "1/3", "2/3", 0.1668], ["Al", "1a", 0, 0, 0], ["C", "2i", "2/3", "1/3", 0.2503], ["Sb", "1d", "1/3", "2/3", 0.5]], "relaxed_in": "r²SCAN", "starting_structure": "a calculated one from the Open Quantum Materials Database"}, "values": {"plasma_frequency_eV": 3.93, "rms_fermi_velocity_1e5_m_per_s": 4.94, "resistivity_times_mean_free_path_1e-16_ohm_m2": 16.1, "lowest_plasma_frequency_eV": 1.82, "highest_plasma_frequency_eV": 4.64, "resistivity_times_mean_free_path_along_best_axis_1e-16_ohm_m2": 11.7, "resistivity_times_mean_free_path_along_worst_axis_1e-16_ohm_m2": 63.9}, "ground_state": {"method": "r²SCAN", "program": "dft", "energy_above_hull_meV_per_atom": 43, "magnetic_order": "none"}, "notes_on_the_results": {"notes": ["The plasma frequency is 4.64 eV in the ab plane and 1.82 along c, with a root mean square of 3.93. On their own k-mesh, these sums have 0.35 states per eV and atom at the Fermi level.", "The resistivity times λ is 11.7 × 10⁻¹⁶ Ω m² in the ab plane and 63.9 along c, with a harmonic mean of 16.1."]}, "run_times": {"this_property": ["r²SCAN single point with band energies, 2 runs (8 atoms, 441 k-points): 14 s (bands at 81 k-points) and 21 s (bands at 144 k-points) on 4 vCPUs (AMD EPYC).", "r²SCAN single point with band energies, 8 runs (8 atoms, 441 k-points): from 11 s (bands at 320 k-points) to 24 s (bands at 1,240 k-points) on 16 vCPUs (AMD EPYC), summing to 2.0 min.", "BoltzTraP2, band interpolation and Boltzmann transport, 5 runs (8 atoms, 7 bands): from 7 s (144 irreducible k-points) to 79 s (2,480 irreducible k-points) on 4 vCPUs (AMD EPYC), summing to 1.9 min.", "Together these used 43 vCPU-minutes."]}}